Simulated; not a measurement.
{"formula": "K2SrMgBr6", "space_group": "P2_1/c", "property": "effective masses", "method": {"name": "r²SCAN+rVV10 without spin–orbit coupling or phonons, as the bare bands' conductivity masses, averaged over each edge's carriers at 300 K", "program": "The DFT code and BoltzTraP2 26.3.1", "known_error": "We have no test on bands as narrow as its holes', whose masses depend strongly on the functional, and whose real carriers often hop as small polarons, while in our tests the electrons' masses of 12 semiconductors were 8% off HSE06's."}, "notes": ["A carrier's mass is the harmonic mean over directions.", "The distance to the next band is the least at one k-point, among the states within 0.1 eV of the edge.", "The remaining notes are on the crystal's structure and ground state.", "The gap of a halide in r²SCAN+rVV10 is typically 25 to 35% too narrow, by our tests."], "values": {"electron_mass_mₑ": 0.35, "electron_masses_by_direction_mₑ": {"along b": 0.33, "at 26° from the normal to the bc plane": 0.35, "at 7° from [10−1]": 0.36}, "electron_density_of_states_mass_mₑ": 0.34, "effective_density_of_conduction_states_at_300_K_per_cm3": 5e+18, "conduction_bottom_at": "Γ", "distance_to_the_next_conduction_band_eV": 0.47, "hole_mass_mₑ": 7.2, "hole_masses_by_direction_mₑ": {"at 2° from the normal to the ab plane": 4.0, "at 2° from a": 11, "along b": 14}, "hole_density_of_states_mass_mₑ": 11, "effective_density_of_valence_states_at_300_K_per_cm3": 9.6e+20, "valence_top_at": "Γ", "distance_to_the_next_valence_band_eV": 0.0}, "structure": {"cell": {"a": 7.416, "b": 7.926, "c": 13.057, "beta": 124.04}, "sites": [["K", "4e", 0.2841, 0.084, 0.7535], ["Sr", "2a", 0, 0, 0], ["Mg", "2d", 0.5, 0, 0.5], ["Br", "4e", 0.1567, 0.0274, 0.2667], ["Br", "4e", 0.2556, 0.6784, 0.0535], ["Br", "4e", 0.385, 0.2088, 0.056]], "relaxed_in": "r²SCAN+rVV10", "starting_structure": "a calculated one from the Alexandria database"}, "ground_state": {"method": "r²SCAN+rVV10", "program": "dft", "energy_above_hull_meV_per_atom": 29, "magnetic_order": "none"}, "run_times": {"this_property": ["r²SCAN+rVV10 single point with band energies, 6 runs (20 atoms, 18 k-points): from 16 s (bands at 32 k-points) to 53 s (bands at 320 k-points) on 16 vCPUs (Intel Xeon), summing to 3.5 min.", "BoltzTraP2, band interpolation and Boltzmann transport (20 atoms, 15 bands, 535 irreducible k-points): 14 s on 4 vCPUs (Intel Xeon).", "Together these used 56 vCPU-minutes."]}}